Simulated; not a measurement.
{"formula": "HfPdPt6", "space_group": "P4/mmm", "property": "Bader charges", "method": {"name": "r²SCAN, with Bader's analysis of the density", "program": "our DFT code", "known_error": "In our tests on over 100 crystals, our DFT code's and VASP's mean charges of an element differed by 0.01 e in the median, and by about 0.3 e at most, in perchlorates, where our DFT code's match a calculation with all the electrons."}, "notes": ["A Bader charge is not an oxidation state: in a salt it's usually smaller, and in an alloy it also counts how the atoms share the space.", "Our own script averages the atoms' charges, and gives any maximum of the density on a bond between two like atoms of a non-metal or metalloid to those atoms.", "Electrons between the atoms, as in an electride, count as an atom's unless the density has a maximum there.", "The values leave out spin–orbit coupling."], "values": {"mean_charges_e": {"Hf": 2.01, "Pd": 0.13, "Pt": -0.36}, "mean_basin_volumes_Å3": {"Hf": 11.1, "Pd": 13.9, "Pt": 16.7}}, "structure": {"cell": {"a": 5.609, "c": 3.976}, "sites": [["Hf", "1a", 0, 0, 0], ["Pd", "1c", 0.5, 0.5, 0], ["Pt", "2f", 0, 0.5, 0], ["Pt", "4k", 0.2502, 0.2502, 0.5]], "relaxed_in": "r²SCAN", "starting_structure": "a calculated one from the Alexandria database"}, "ground_state": {"method": "r²SCAN", "program": "our DFT code", "energy_above_hull_meV_per_atom": 0, "magnetic_order": "none"}, "run_times": {"this_property": ["Our DFT code, r²SCAN single point with Bader charges (8 atoms, 686 k-points): 17 s on 4 vCPUs (AMD EPYC)."]}}